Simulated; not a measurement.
{"material": "amorphous Sc₀.₇In₀.₃O₁.₅ on GaN", "family": "amorphous insulators on GaN and silicon carbide", "design": {"channel": "GaN", "host": "Sc", "guest": "In", "share": 0.3, "nitrogen": 0}, "what": "band alignment of amorphous Sc₀.₇In₀.₃O₁.₅ on GaN(0001)", "method": "The line-up is the mean of 10 stacks in r²SCAN, and the insulator's edges are the median of 5 vibrating cells in dielectric-dependent PBE0. All were quenched with the learned potential PET-MAD. The channel's edges are HSE06's, with spin–orbit coupling. The code is our DFT code, but for the channel's lattice and spin–orbit shift and the permittivity, which are VASP's. The interfaces are abrupt, with no interlayer. A stack has a gap if r²SCAN gives it over 0.3 eV at its one k-point. The others are averaged in, and the barriers are unsound if they are the majority. VASP is version 6.6.1, in our patched build r9 for the channel, and our patched build r10 for the permittivity. Stacks and cells of the glass are tested by their structures, with limits of our own, and those that fail are left out of the means. A stack fails if no chain of bonds leads through its insulator, if it holds a molecule of N₂, or if it partly crystallised. A cell of the glass fails for either of the last two reasons, and also counts as partly crystallised if neighbouring cations' bond-order vectors q₆ overlap by over 0.5 on average. One with a bond between two anions is also run in r²SCAN on 2×2×2 k-points, and fails unless it has a gap of at least 0.5 eV there. Any that fail several tests are counted under only one. The method's own check against measurements was made without these tests. PET-MAD gives forces in two ways, as the gradient of its energy and by a quicker direct prediction, which needn't agree with it. The glass alone was quenched with the gradient. The stacks, and the glasses in the method's own check against measurements, were quenched with the direct forces. On average, the middles of the stacks' films are 85% as dense as the glass. The optical permittivity is from r²SCAN in VASP.", "check_against_measurements": {"summary": "Barriers for holes were compared with 18 photoemission values from three groups, mostly of simple oxides on GaN. A change of insulator within one group's values was 0.63 eV off, against 1.03 eV for predicting no change, but among the metal oxides alone it was hardly better than predicting no change. Barriers for electrons failed the same check (1.6 eV off, no better than no change), and oxynitrides, the interface's own dipole and the other properties are unchecked.", "properties": {"barrier for holes": {"bar": "missed, with an error in a change of 0.63 eV, where 0.5 was allowed and predicting no change gives 1.03", "least_change_taken_as_resolved": "0.65 eV"}}, "failed": {"barrier for electrons": "an error in a change of 1.63 eV, against a bar of 0.50 and 1.60 for predicting no change"}}, "known_limit": "Against 12 measured cases on GaN and SiC, ten of this method's conduction edges were within about 0.8 eV, as often high as low. MgO's was about 3 eV too low, and that of an oxide of Al and Ti 1.5 eV too high. So a change in the barrier for electrons between insulators was no better than predicting none.", "caveats": ["By our own rule, a cell is partly crystallised if its cations' strongest Bragg peak is over half a perfect crystal's. Glassy ones have 0.15 to 0.4 of it, and some lie between.", "The hybrid's gaps of these glasses can miss those of real films by about 2 eV either way. Silica's is 9.9 eV against a measured 8.9 (Afanas'ev and Stesmans, 2000), and MgO's barriers on GaN are 2.3 eV for holes and 0.1 for electrons, against a measured 1.2 and 2.8 (Supardan and colleagues, 2019)."], "percent_of_stacks_with_a_gap": 100.0, "channel_gap_ev": 3.154, "values": {"electron_barrier_ev": 0.305, "hole_barrier_ev": 1.129, "insulator_gap_ev": 4.588, "density_g_cm3": 4.648, "optical_permittivity": 4.159}, "standard_errors_of_sampling": {"electron_barrier_ev": 0.128, "hole_barrier_ev": 0.092, "insulator_gap_ev": 0.136, "density_g_cm3": 0.049, "optical_permittivity": 0.052}, "tests_of_the_structures": {"stacks": {"calculated": 10, "passed": 10}, "cells_of_the_glass": {"calculated": 6, "passed": 5, "partly_crystallised": 1}}, "definitions": "The barrier for holes is the channel's valence edge less the insulator's, and that for electrons is the insulator's conduction edge less the channel's. By our own rule, the glass's valence edge passes over one filled level for every 20 anions, which in oxides usually puts it 0.2 to 0.7 eV under the highest, and with nitrogen can put it further. Its conduction edge passes over up to as many empty levels that are spread over fewer than ten atoms.", "run_times": ["r²SCAN and HSE06 on the channel's crystal in our DFT code (4 atoms): 11 s on 16 vCPUs (Intel Xeon).", "melt and quench of the insulator on the channel with PET-MAD, 10 runs (292 atoms): 1,106 to 3,552 s each on 16 vCPUs (AMD EPYC).", "r²SCAN relaxation of the stack in our DFT code, 10 runs (382 atoms): 344 to 831 s each on 16 vCPUs (AMD EPYC).", "melt, quench and vibrations of the glass with PET-MAD, on its energy's gradient, 6 runs (110 atoms): 3,779 to 4,012 s each on 4 vCPUs (AMD EPYC).", "r²SCAN relaxation of the glass in our DFT code, 6 runs (110 atoms): 119 to 626 s each on 16 vCPUs (AMD EPYC, Intel Xeon).", "levels of the glass in our DFT code, once with HSE06 and twice with dielectric-dependent PBE0, 6 runs (110 atoms): 227 to 1,160 s each on 16 vCPUs (AMD EPYC, Intel Xeon)."]}